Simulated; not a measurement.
{"material": "amorphous SiO₂/largely crystalline HfO₂ with an oxide layer of 75% Sc and 25% Ag", "family": "dipole layers between amorphous silica and largely crystalline hafnia", "design": {"dopant": "Sc", "codopant": "Ag", "share": 25}, "added_cations_1e14_per_cm2": {"Ag": 1.81, "Sc": 5.44}, "method": "Learned potentials made this structure. NEP89 quenched the two films, and PET-MAD relaxed them, and then, with every mass set to 25 u, melted the middle of the stack at 5000 K, held it at 3200 K for 4.5 ps, cooled it to 1400 K in 9 ps and then to 100 K, and relaxed it. r²SCAN at 500 eV (PAW, Γ point, dipole correction) then relaxed it for up to 12 steps, towards 0.12 eV/Å. Atoms tagged 0 stayed where the potentials put them, and those tagged 2 moved as one body. The undoped stacks' and crystalline oxides' values were calculated beforehand in the DFT code, with the same PAW files. A threshold shift is the vacuum step of a blank, which is the same stack with a layer of HfO₂, less this stack's.", "check_against_measurements": "This method missed its check: for six elements, differences between mean shifts were 0.32 V off, where 0.25 was allowed and predicting no change gives 0.44. That supports a large change's direction, and not its size. The other quantities are unchecked. No measured shift was compared for Ag. Measured with Sc alone, in other stacks: −0.05 V for a whole film of its oxide, with fixed charge taken out (Adachi et al., ECS Transactions 11(4), 157, 2007).", "limits": "There is no silicon channel, gate metal or fixed charge, and the layer was put at the interface by hand. The potentials have no explicit long-range electrostatics. PET-MAD's energies favour large dipoles more than r²SCAN's do, so it probably exaggerates differences between layers. The slab's free faces can set its gap. The melt's height is fixed by an assumed volume for each oxide, which the added thickness mostly repeats.", "note": "This is one small glass. Its step scatters from glass to glass by 0.6 to 1.2 V, depending on the layer, so only the mean of many is a prediction. A state's shares are as the DFT code divides it among the atoms, and another division would give other shares.", "zero_of_the_shifts": "The blank only adds HfO₂ to HfO₂, which should shift nothing, yet its vacuum step lies 0.26 ± 0.05 V from that of the stack with no layer, for an unknown cause. So the zero of these shifts is unsure by about that much, and those from the blank were mostly more negative than the measured ones.", "threshold_shift_of_all_cells_V": {"mean": -0.388, "standard_error": 0.074, "cells": 125, "mean_from_the_stack_with_no_layer": -0.122}, "r2SCAN": {"vacuum_step_hafnia_less_silica_eV": -1.777, "slab_gap_eV": 3.534, "highest_filled_state_shares": {"Si": 0.0, "O": 0.45, "Hf": 0.02, "Sc": 0.01, "Ag": 0.51}, "lowest_empty_state_shares": {"Si": 0.02, "O": 0.39, "Hf": 0.06, "Sc": 0.06, "Ag": 0.48}, "threshold_shift_V": 0.303, "largest_force_left_eV_per_angstrom": 0.071, "dopants": {"Ag": {"effective_coordination_number": 2.59, "oxygen_bond_angstrom": 2.238, "share_of_its_oxygens_on_Si": 0.5, "share_of_its_oxygens_on_Hf": 0.5}, "Sc": {"effective_coordination_number": 4.68, "oxygen_bond_angstrom": 2.062, "share_of_its_oxygens_on_Si": 0.26, "share_of_its_oxygens_on_Hf": 0.7}}, "Si_O_Si_bridges": 43, "oxygens_on_one_Si": 10, "O_O_bonds": 0}, "structure_from_the_learned_potentials": {"cell_angstrom": [10.5, 10.5, 29.0], "elements": "Si Si O O O O O Si O O Si O O O Si O O O Si O O Si Si O O O O Si O O O O Si O Si O Si O Si O O O O O Si O Si Si Si O O Si Si O O O O O O Si O O O O O Si O Si Si O Si O O O O Hf O Hf Hf Hf O O O O O O Hf Hf Hf O O O Hf Hf Hf O O O O O Hf O O O O Hf Hf O O Hf O Hf O O O Hf Hf O O O Hf Hf O O Hf O Hf Hf O Hf O Hf O O O O O O O O O O O O O O Sc Sc Ag Sc O Sc O O O Ag O O Sc O Sc O", "tags": "000111010100000011001001000110110001111011011111100000000101101100010110222122122112112112122112112122221111222212121212121111222122111111112222111111111111111111", "positions_angstrom": [[7.484, 8.54, 6.428], [7.099, 0.85, 6.416], [1.597, 6.34, 6.085], [5.536, 0.852, 12.397], [5.118, 4.563, 12.402], [7.679, 4.955, 12.287], [4.735, 9.194, 9.094], [1.875, 9.206, 11.855], [6.748, 2.186, 5.55], [9.074, 8.949, 12.203], [2.865, 2.581, 6.553], [6.34, 3.605, 7.66], [8.898, 7.745, 6.474], [1.711, 3.65, 6.116], [1.023, 4.974, 6.727], [5.766, 0.5, 7.316], [2.735, 5.7, 12.542], [10.135, 0.988, 13.756], [5.43, 6.338, 6.191], [4.28, 2.982, 5.913], [6.528, 2.776, 11.014], [6.027, 9.98, 8.566], [9.657, 0.68, 8.246], [8.689, 0.852, 11.566], [5.428, 6.012, 7.806], [2.886, 7.628, 8.042], [1.308, 4.886, 8.329], [3.537, 4.326, 12.03], [1.243, 6.33, 10.594], [9.919, 5.189, 6.535], [6.476, 0.368, 9.856], [10.478, 5.645, 12.918], [6.574, 5.019, 8.443], [10.076, 2.051, 9.041], [5.82, 3.424, 6.12], [1.636, 2.588, 10.308], [5.69, 1.367, 10.894], [9.762, 9.692, 19.059], [1.219, 6.329, 12.208], [6.456, 7.503, 5.762], [4.196, 1.627, 10.268], [10.024, 4.499, 9.971], [7.07, 8.876, 7.976], [1.296, 7.881, 12.586], [6.461, 4.343, 11.449], [6.38, 5.085, 10.019], [9.228, 1.851, 12.712], [2.403, 9.885, 14.71], [9.556, 10.021, 11.094], [3.097, 2.569, 8.152], [2.08, 8.963, 5.956], [1.762, 10.338, 6.787], [2.645, 7.499, 6.438], [8.332, 1.097, 7.436], [2.472, 10.2, 8.23], [7.482, 9.965, 5.616], [10.321, 6.966, 8.486], [2.684, 8.815, 10.513], [4.007, 6.961, 5.748], [0.435, 5.722, 9.385], [2.762, 9.803, 13.102], [2.395, 1.121, 6.032], [9.444, 10.047, 9.445], [3.568, 4.166, 10.4], [0.201, 0.15, 7.116], [9.241, 6.435, 7.365], [7.943, 5.784, 8.056], [0.082, 2.986, 10.257], [3.154, 8.936, 8.964], [0.682, 10.207, 11.388], [3.136, 2.728, 9.745], [5.884, 4.93, 5.464], [5.718, 4.167, 21.52], [5.72, 7.668, 21.513], [8.246, 0.674, 21.714], [0.293, 7.709, 16.204], [8.243, 7.672, 21.711], [4.462, 0.667, 23.097], [6.094, 0.657, 19.194], [9.711, 4.17, 23.109], [2.992, 7.664, 21.704], [10.336, 3.564, 14.674], [2.263, 3.348, 15.594], [0.471, 0.68, 21.516], [0.953, 9.162, 14.973], [1.446, 6.031, 19.78], [4.463, 4.165, 23.103], [8.271, 9.128, 17.842], [0.753, 4.533, 16.197], [5.752, 2.419, 23.477], [8.071, 2.664, 13.521], [0.467, 4.168, 21.526], [9.712, 7.67, 23.098], [8.878, 4.766, 13.856], [5.762, 4.15, 19.36], [3.312, 2.413, 23.532], [7.269, 0.317, 17.679], [1.788, 2.446, 19.942], [0.503, 9.422, 23.46], [9.626, 7.306, 17.967], [1.88, 9.418, 21.993], [0.47, 7.666, 21.515], [2.996, 0.67, 21.707], [3.313, 9.415, 23.518], [1.643, 7.956, 17.748], [0.515, 0.855, 19.355], [0.586, 4.004, 19.393], [5.127, 2.412, 15.414], [8.562, 5.925, 23.531], [9.715, 0.671, 23.101], [5.722, 0.678, 21.518], [1.876, 2.418, 22.006], [4.134, 8.04, 18.455], [5.751, 9.418, 23.465], [4.379, 5.715, 16.528], [7.128, 5.92, 22.002], [3.013, 6.172, 17.933], [8.243, 4.171, 21.723], [4.663, 3.253, 17.923], [3.313, 5.92, 23.529], [5.787, 7.402, 19.393], [7.13, 9.422, 22.001], [6.97, 5.852, 19.93], [9.875, 4.636, 17.745], [8.29, 5.787, 17.128], [6.726, 2.412, 19.882], [4.46, 7.665, 23.092], [1.875, 5.915, 22.005], [8.564, 9.421, 23.529], [2.927, 9.621, 17.998], [0.502, 5.922, 23.477], [7.128, 2.421, 22.008], [4.432, 5.73, 19.352], [7.033, 7.454, 17.72], [1.965, 4.348, 17.924], [7.273, 10.404, 14.519], [7.435, 5.026, 15.351], [9.874, 2.4, 19.156], [6.785, 9.281, 19.766], [1.735, 0.746, 17.716], [8.564, 2.42, 23.536], [5.751, 5.919, 23.469], [0.504, 2.417, 23.48], [2.992, 4.166, 21.72], [10.192, 2.854, 11.865], [1.742, 6.238, 16.01], [1.469, 2.385, 13.988], [0.467, 7.881, 19.462], [5.521, 9.552, 15.4], [5.653, 4.184, 16.241], [4.393, 0.476, 18.226], [9.072, 9.737, 14.087], [1.833, 9.496, 19.828], [9.697, 6.083, 15.53], [6.96, 4.451, 17.779], [3.681, 6.087, 14.524], [3.407, 9.259, 15.871], [2.829, 3.117, 12.785], [6.335, 1.552, 14.002], [9.071, 8.9, 15.998], [3.411, 2.113, 16.686], [2.444, 0.959, 15.034]]}, "structure_after_r2SCAN": {"cell_angstrom": [10.5, 10.5, 29.0], "elements": "Si Si O O O O O Si O O Si O O O Si O O O Si O O Si Si O O O O Si O O O O Si O Si O Si O Si O O O O O Si O Si Si Si O O Si Si O O O O O O Si O O O O O Si O Si Si O Si O O O O Hf O Hf Hf Hf O O O O O O Hf Hf Hf O O O Hf Hf Hf O O O O O Hf O O O O Hf Hf O O Hf O Hf O O O Hf Hf O O O Hf Hf O O Hf O Hf Hf O Hf O Hf O O O O O O O O O O O O O O Sc Sc Ag Sc O Sc O O O Ag O O Sc O Sc O", "tags": "000111010100000011001001000110110001111011011111100000000101101100010110222122122112112112122112112122221111222212121212121111222122111111112222111111111111111111", "positions_angstrom": [[7.484, 8.54, 6.428], [7.099, 0.85, 6.416], [1.597, 6.34, 6.085], [5.55, 0.618, 12.362], [5.213, 4.658, 12.382], [7.815, 4.831, 12.268], [4.735, 9.194, 9.094], [1.928, 9.167, 11.807], [6.748, 2.186, 5.55], [9.195, 8.788, 12.068], [2.865, 2.581, 6.553], [6.34, 3.605, 7.66], [8.898, 7.745, 6.474], [1.711, 3.65, 6.116], [1.023, 4.974, 6.727], [5.766, 0.5, 7.316], [2.848, 5.713, 12.492], [10.414, 0.878, 13.683], [5.43, 6.338, 6.191], [4.28, 2.982, 5.913], [6.519, 2.679, 11.213], [6.027, 9.98, 8.566], [9.657, 0.68, 8.246], [8.785, 0.733, 11.647], [5.428, 6.012, 7.806], [2.886, 7.628, 8.042], [1.308, 4.886, 8.329], [3.654, 4.362, 11.971], [1.336, 6.345, 10.532], [9.919, 5.189, 6.535], [6.508, 0.374, 9.837], [10.624, 5.578, 12.792], [6.574, 5.019, 8.443], [10.076, 2.051, 9.041], [5.82, 3.424, 6.12], [1.67, 2.63, 10.292], [5.678, 1.284, 10.918], [10.263, 9.584, 18.83], [1.348, 6.319, 12.138], [6.456, 7.503, 5.762], [4.21, 1.611, 10.274], [10.044, 4.517, 9.979], [7.07, 8.876, 7.976], [1.354, 7.86, 12.584], [6.547, 4.289, 11.474], [6.45, 4.97, 10.02], [9.427, 1.746, 12.728], [2.745, 9.805, 14.579], [9.619, 9.938, 11.037], [3.097, 2.569, 8.152], [2.08, 8.963, 5.956], [1.762, 10.338, 6.787], [2.645, 7.499, 6.438], [8.332, 1.097, 7.436], [2.472, 10.2, 8.23], [7.482, 9.965, 5.616], [10.321, 6.966, 8.486], [2.71, 8.727, 10.487], [4.007, 6.961, 5.748], [0.45, 5.735, 9.379], [2.919, 9.762, 12.95], [2.395, 1.121, 6.032], [9.446, 10.03, 9.411], [3.666, 4.178, 10.343], [0.201, 0.15, 7.116], [9.241, 6.435, 7.365], [7.943, 5.784, 8.056], [0.113, 3.002, 10.226], [3.154, 8.936, 8.964], [0.746, 10.16, 11.313], [3.177, 2.736, 9.739], [5.884, 4.93, 5.464], [6.244, 4.047, 21.285], [6.246, 7.548, 21.278], [8.771, 0.554, 21.479], [0.691, 7.581, 16.029], [8.768, 7.552, 21.476], [4.987, 0.547, 22.862], [6.57, 0.551, 18.956], [10.237, 4.05, 22.874], [3.517, 7.544, 21.469], [10.662, 3.452, 14.53], [2.588, 3.212, 15.432], [0.996, 0.56, 21.281], [1.304, 9.147, 14.945], [1.974, 5.918, 19.56], [4.988, 4.045, 22.868], [8.708, 9.024, 17.672], [1.124, 4.434, 16.008], [6.277, 2.299, 23.242], [8.301, 2.55, 13.577], [0.993, 4.048, 21.291], [10.237, 7.55, 22.863], [9.134, 4.619, 13.742], [6.243, 4.016, 19.138], [3.838, 2.293, 23.297], [7.77, 0.236, 17.471], [2.295, 2.325, 19.712], [1.029, 9.302, 23.225], [10.057, 7.211, 17.803], [2.405, 9.298, 21.758], [0.995, 7.546, 21.281], [3.521, 0.55, 21.472], [3.838, 9.295, 23.283], [2.087, 7.829, 17.537], [1.016, 0.736, 19.129], [1.07, 3.88, 19.173], [5.454, 2.33, 15.238], [9.087, 5.805, 23.296], [10.24, 0.551, 22.866], [6.248, 0.558, 21.283], [2.401, 2.298, 21.771], [4.591, 7.908, 18.23], [6.277, 9.298, 23.23], [4.786, 5.589, 16.329], [7.653, 5.8, 21.768], [3.451, 6.046, 17.743], [8.769, 4.051, 21.488], [5.1, 3.126, 17.76], [3.839, 5.8, 23.294], [6.244, 7.273, 19.169], [7.656, 9.302, 21.766], [7.484, 5.743, 19.682], [10.312, 4.562, 17.613], [8.694, 5.691, 16.986], [7.226, 2.292, 19.66], [4.986, 7.545, 22.858], [2.401, 5.795, 21.77], [9.09, 9.301, 23.294], [3.401, 9.48, 17.767], [1.028, 5.802, 23.242], [7.653, 2.301, 21.773], [4.923, 5.616, 19.136], [7.455, 7.352, 17.507], [2.42, 4.213, 17.701], [7.562, 10.291, 14.356], [7.767, 5.025, 15.214], [10.376, 2.271, 18.923], [7.281, 9.172, 19.53], [2.23, 0.631, 17.505], [9.089, 2.3, 23.302], [6.277, 5.799, 23.234], [1.029, 2.297, 23.245], [3.518, 4.046, 21.485], [10.222, 2.827, 11.821], [2.135, 6.123, 15.788], [1.766, 2.23, 13.896], [0.937, 7.779, 19.244], [5.869, 9.306, 15.111], [6.057, 4.076, 16.038], [4.877, 0.314, 17.994], [9.33, 9.593, 13.953], [2.339, 9.375, 19.603], [10.074, 5.953, 15.394], [7.411, 4.284, 17.559], [4.161, 6.361, 14.355], [3.795, 9.066, 15.624], [3.006, 3.096, 12.673], [6.547, 1.409, 13.828], [9.41, 8.72, 15.806], [3.776, 2.04, 16.546], [2.892, 0.861, 14.905]]}, "run_times": ["melt and quench of 2 cells with the learned potential PET-MAD, 64 runs (162 atoms): 1,986 to 4,595 s each on 4 vCPUs (AMD EPYC, Intel Xeon).", "r²SCAN relaxation, 125 runs (162 atoms): 136 to 668 s each on 16 vCPUs (AMD EPYC, Intel Xeon).", "HSE06 single point, 4 runs (162 atoms): 524 to 683 s each on 16 vCPUs (AMD EPYC)."]}